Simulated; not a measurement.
{"formula": "C13H10BrNO", "space_group": "P2_1", "property": "Bader charges", "method": {"name": "r²SCAN+rVV10, with Bader's analysis of the density", "program": "our DFT code", "known_error": "In our tests on over 100 crystals, our DFT code's and VASP's mean charges of an element differed by 0.01 e in the median, and by about 0.3 e at most, in perchlorates, where our DFT code's match a calculation with all the electrons."}, "notes": ["Sites are numbered by element in the order of the structure's list, and are given only where an element's atoms differ by 0.05 e or more.", "A Bader charge is not an oxidation state: in a salt it's usually smaller, and in an alloy it also counts how the atoms share the space.", "Our own script averages the atoms' charges, and gives any maximum of the density on a bond between two like atoms of a non-metal or metalloid to those atoms.", "The remaining notes are on the crystal's structure and ground state.", "In a crystal of molecules, the gap in r²SCAN+rVV10 was typically 35 to 45% narrower than by G₀W₀ in our tests."], "values": {"mean_charges_e": {"C": 0.11, "H": 0.12, "O": -1.22, "N": -1.33, "Br": -0.1}, "charges_of_unlike_sites_e": {"C1": 0.43, "C2": 0.02, "C3": -0.12, "C4": 0.67, "C5": -0.04, "C6": 0.01, "C7": 0.0, "C8": -0.04, "C9": -0.02, "C10": -0.02, "C11": -0.03, "C12": -0.02, "C13": 0.58, "H1": 0.09, "H2": 0.09, "H3": 0.06, "H4": 0.07, "H5": 0.06, "H6": 0.05, "H7": 0.07, "H8": 0.05, "H9": 0.63, "H10": 0.07}, "mean_basin_volumes_Å3": {"C": 10.2, "H": 5.9, "O": 16.8, "N": 15.1, "Br": 35.2}}, "structure": {"cell": {"a": 3.829, "b": 10.492, "c": 13.041, "beta": 96.42}, "sites": [["C", "2a", 0.0241, 0, 0.1982], ["C", "2a", 0.0331, 0.5921, 0.7279], ["C", "2a", 0.1002, 0.0732, 0.374], ["C", "2a", 0.1311, 0.4388, 0.9743], ["C", "2a", 0.2207, 0.8912, 0.229], ["C", "2a", 0.2926, 0.9656, 0.4059], ["C", "2a", 0.2974, 0.462, 0.0767], ["C", "2a", 0.2888, 0.3675, 0.1525], ["C", "2a", 0.35, 0.8748, 0.3316], ["C", "2a", 0.3641, 0.0964, 0.7968], ["C", "2a", 0.3797, 0.0016, 0.7236], ["C", "2a", 0.4435, 0.3871, 0.252], ["C", "2a", 0.4715, 0.5786, 0.1033], ["H", "2a", 0.0115, 0.345, 0.9607], ["H", "2a", 0.1883, 0.6755, 0.7513], ["H", "2a", 0.1549, 0.2786, 0.1308], ["H", "2a", 0.2776, 0.82, 0.1731], ["H", "2a", 0.2213, 0.1842, 0.7783], ["H", "2a", 0.2477, 0.0167, 0.6466], ["H", "2a", 0.4003, 0.9529, 0.4856], ["H", "2a", 0.4293, 0.315, 0.3108], ["H", "2a", 0.3535, 0.638, 0.9671], ["H", "2a", 0.5021, 0.7905, 0.3549], ["O", "2a", 0.4825, 0.672, 0.0336], ["N", "2a", 0.1295, 0.5242, 0.9025], ["Br", "2a", 0.0037, 0.198, 0.4732]], "relaxed_in": "r²SCAN+rVV10", "starting_structure": "a measured one from the Crystallography Open Database"}, "ground_state": {"method": "r²SCAN+rVV10", "program": "our DFT code", "energy_above_hull_meV_per_atom": 253, "magnetic_order": "none"}, "run_times": {"this_property": ["Our DFT code, r²SCAN+rVV10 single point with Bader charges (52 atoms, 90 k-points): 22 s on 16 vCPUs (AMD EPYC)."]}}